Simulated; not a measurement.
{"formula": "V6MnFe", "space_group": "Pm-3", "property": "electric field gradients and quadrupole couplings", "method": {"name": "r²SCAN", "program": "dft", "known_error": "In our tests on 74 crystals, none a known magnet or with a U, 83 quadrupole couplings lay typically 10% from the measured ones, but small ones can be far off, and in four salts with nearly degenerate d orbitals Fe's Mössbauer splittings were mostly 1.6 to 3 times too large."}, "notes": ["The gradients are for atoms at rest. Vzz is the tensor's principal value of largest size. A coupling is the size of eQVzz/h, for the isotope's tabulated quadrupole moment Q (Stone, IAEA, INDC(NDS)-0833, 2021).", "The gradients are those of the magnetic state, whose order, uneven filling of the orbitals or slight distortion can give a site a gradient or an asymmetry that the structure's symmetry forbids. Where it makes a site's atoms differ, the largest is given. An NQR line leaves out the hyperfine field of that order, which would split it.", "The remaining notes are on the crystal's structure and ground state.", "r²SCAN puts the magnetic metals Cr, Fe and Co too low in energy beside many of their compounds, so one that has been made can seem unstable, most of all where that element is among its competing phases.", "r²SCAN can give a metal moments that are too large, or that the real one lacks, and can choose the wrong order."], "values": {"sites": {"V": {"Vzz_1e21_V_per_m2": 4.64, "asymmetry": 0.01, "Vzz_axis": "along ⟨100⟩ (towards a neighbouring V)", "isotope": "51V", "quadrupole_coupling_size_MHz": 5.83, "highest_NQR_line_MHz": 1.25}, "Mn": {"Vzz_1e21_V_per_m2": 0.0}, "Fe": {"Vzz_1e21_V_per_m2": 0.0}}}, "structure": {"cell": {"a": 4.684}, "sites": [["V", "6f", 0.2514, 0, 0.5], ["Mn", "1a", 0, 0, 0], ["Fe", "1b", 0.5, 0.5, 0.5]], "relaxed_in": "r²SCAN", "starting_structure": "a guess, made by putting other elements into another crystal's structure, and relaxing or resizing it with learned potentials"}, "ground_state": {"method": "r²SCAN", "program": "dft", "energy_above_hull_meV_per_atom": 41, "magnetic_order": "ferrimagnetic"}, "notes_on_the_results": {"notes": ["Among the atoms of V, Vzz lies along 3 different directions.", "By Löwdin's projections, V's d orbitals hold 4.04 electrons, and dxy + dx²−y² − (dxz + dyz)/2 − dz² is −0.29, with z along the axis of Vzz. These counts move charge from anions to cations, so they compare only between sites with like neighbours, and to about 0.03 electron. A positive imbalance makes Vzz more positive, but uneven p orbitals, which aren't counted, often outweigh it.", "The remaining notes are on the crystal's structure and ground state.", "Another structure of this formula, one from OQMD in space group P4/mmm, lies 8 meV per atom below the crystal."]}, "run_times": {"this_property": ["r²SCAN single point with electric field gradients, 2 runs (8 atoms, spin-polarised): 21 s (4,000 k-points) and 37 s (2,000 k-points) on 16 vCPUs.", "r²SCAN single point (8 atoms, 864 k-points, spin-polarised): 39 s on 4 vCPUs (Intel Xeon).", "Together these used 18 vCPU-minutes."]}}